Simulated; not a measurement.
{"fragment": "CH3OH", "formula": "CH4O", "covered_by": "acac*, 3 in the cell, or 1.8 a nm²", "abbreviations": {"acac": "acetylacetonate, C5H7O2"}, "face": "Mo(321)", "about": "Part of a network of reactions for the thermal atomic layer deposition of Mo on itself. The slab was cut from the crystal at rev-vdW-DF2's lattice (a = 3.149 Å), and is 8.2 Å thick, with its lowest 45% of atoms held. It has narrow (110) terraces, between close-packed steps. In rev-vdW-DF2's tests of this slab with Cl, CO and an adatom, a finer k-mesh than the energies' moved an energy of adsorption by up to 0.02 eV (0.9%), a wider cell (where the site was the same) by 0.010 eV (0.5%), and more held layers by 0.007 eV (0.4%), where the percentages are of those energies' mean size.", "method": "Plane-wave PAW DFT in our DFT code. rev-vdW-DF2 made the structures and vibrations, from starts that learned potentials proposed, and r²SCAN+rVV10, optB88-vdW and RPBE are single points on those structures. optB88-vdW is close kin to rev-vdW-DF2, so their agreement shows little. RPBE has no dispersion, so it binds large fragments too weakly, to the slab and to each other. A star marks what is adsorbed. Energies are electronic, with no zero-point energy unless they say so. PET-MAD ran with D3 dispersion. The slab is Mo99, with its lowest 45 atoms held, in a cell of 1.67 nm² by 27.5 Å, with a dipole correction. Its k-mesh is 2×2 shifted for structures and 2×2 shifted for energies, which are extrapolated from a Gaussian smearing of 0.2 eV. Each energy had a search for lower electronic states. rev-vdW-DF2's also tested for a magnet, and the other methods have spin only where it found one. In a bond or a structure the slab's atoms are marked (s) and the layer's (l), and z is from the slab's highest atom under the layer alone. Atoms count as bonded within 1.22 times the sum of their covalent radii plus 0.1 Å, and hollows of different stacking aren't told apart. Wavenumbers are with the slab held still, so by the reduced mass the stretch of a bond to one of its atoms is too low, by up to about half where that atom is much the lighter. The layer is held still too, so the stretch of a heavy atom's bond to one of its light atoms can be several times too low. The layer's copies are spectators, and whatever the equation names is added to them. Every structure has that same count, which stay whole on the slab but are arranged anew, and its energy is taken against the layer alone, as its own search arranged it, which needn't be the lowest way. What is added can squeeze the spectators into the rest of a small cell, which can cost more than on a wide face at this coverage. Only a metal atom that is added, bare or in a complex, may bond to spectators, and not if one of its ligands is their like. Any other bond to one counts as another species, and so as another step. Whether such a layer would form, or last at a process's temperature, isn't tested here.", "the_layer_alone_in_rev-vdW-DF2": {"copies_by_their_bonds": {"C to 1 Mo; C to 2 Mo (×2); O to 2 Mo (×2)": 2, "O to 2 Mo (×2)": 1}}, "known_errors": ["Against 9 binding energies of H, O and small molecules on Ru, Rh and Ir, derived from measurements, the mean absolute error was 0.33 eV (29% of the mean size) in rev-vdW-DF2, 0.49 (43%) in r²SCAN+rVV10, 0.33 (29%) in optB88-vdW and 0.29 (25%) in RPBE. In rev-vdW-DF2, all of them were too strong. RPBE's error is mostly that of NH₃ and two alkanes, which it binds too weakly or not at all. In rev-vdW-DF2, 7 differences between them of over 0.2 eV (0.61 on average) were 25% off, and 100% had the right sign. So rev-vdW-DF2 missed our pass mark (0.2 eV and 25%, with differences under 50% off and 85% right in sign). Trends between faces are barely tested. No measured case had a halogen, a precursor or a large ligand, or was on Mo or a compound.", "That check is of clean faces. Among spectators only two values were checked, water's binding among O on Ru and CO's barrier to burning among O on Rh (with 0.44 of a layer, against the measured 0.5), and the mean absolute error was 0.18 eV (20% of the mean size) in rev-vdW-DF2, 0.33 (37%) in r²SCAN+rVV10, 0.18 (21%) in optB88-vdW and 0.27 (30%) in RPBE. These are too few for a pass.", "A lower arrangement may exist. A fragment that is no step's reactant has seldom had such a start.", "Of 161 random states and tops on covered faces, a search twice as long from another seed found one lower by over 0.1 eV for 29 (18%), by 1.12 eV at most, and only a higher one for 25. It found one for 1 of the 2 that had none.", "In 14 random cases with no spin in the narrower cells, VASP's r²SCAN+rVV10 gave the saddles' heights over their two ends within 0.008 eV of this program's on average (1.0% of their mean size), and 0.04 eV at worst."], "search": "The learned potential PET-MAD relaxed 65 starts, and then 32 changes to the lowest. Another learned potential relaxed the lowest again. DFT relaxed 4 of the proposed structures.", "reaction": "CH3OH(g) → CH3OH*", "its_energy_eV": {"covered": {"rev-vdW-DF2": -1.08, "r²SCAN+rVV10": -1.24, "optB88-vdW": -1.12, "RPBE": -0.42, "range": "0.82 eV, 85% of their mean size (0.16 eV without RPBE)", "signs": "agree"}, "clean": {"rev-vdW-DF2": -1.04, "r²SCAN+rVV10": -1.2, "optB88-vdW": -1.05, "RPBE": -0.45}}, "rise_from_the_clean_face_eV": {"rev-vdW-DF2": -0.05, "r²SCAN+rVV10": -0.04, "optB88-vdW": -0.07, "RPBE": 0.03, "range": "0.10 eV, of values near zero (0.03 eV without RPBE)", "signs": "too near zero to tell"}, "in_rev-vdW-DF2": {"bonded": "O to 2 Mo", "bonded_on_the_clean_face": "O to 2 Mo", "bonds_to_the_slab_Å": {"O5–Mo(s)": [2.32, 2.42]}, "own_bonds_Å": {"C1–H2": 1.1, "C1–H3": 1.09, "C1–H4": 1.1, "C1–O5": 1.46, "O5–H6": 1.0}, "bader_charge_e": -0.05, "bader_charges_e": {"C1": 0.42, "H2": 0.04, "H3": 0.04, "H4": 0.04, "O5": -1.15, "H6": 0.55}, "work_function_eV": {"the_layer_alone": 3.55, "with_it": 3.25}, "wavenumbers_cm-1": "62 73 112 173 218 256 587 915 1047 1127 1252 1405 1434 1438 2956 3041 3061 3076", "to_the_nearest_spectators_Å": ["H4–H(l) 3.02", "O5–O(l) 3.26", "H6–O(l) 5.25"], "structure_Å": "C1 0.00 0.00 2.94; H2 0.49 0.89 3.36; H3 0.56 -0.91 3.20; H4 -1.04 -0.08 3.29; O5 0.01 0.09 1.48; H6 -0.48 0.90 1.14; Mo(s) -0.74 -1.59 -0.09; Mo(s) 1.67 -0.07 -0.13; H(l) -3.82 0.06 2.12; O(l) -1.68 -2.70 1.49; O(l) -3.83 4.90 1.61"}, "notes": ["Some of the clean face's values are from a cell of another width."], "run_times": ["a search for a fragment's layers with the learned potential PET-MAD (225 atoms): 10,186 s on 16 vCPUs (AMD EPYC).", "anneals by molecular dynamics, and relaxations with a learned potential, and not DFT (141 atoms): 88 s on one shared H100.", "relaxations with a learned potential, and not DFT, 2 runs (141 to 147 atoms): 2 to 3 s each on one shared H100.", "rev-vdW-DF2 relaxation of a slab in our DFT code, 8 runs (141 to 147 atoms): 270 to 984 s each on 16 vCPUs (AMD EPYC, Intel Xeon).", "rev-vdW-DF2 single point on a slab in our DFT code, with a search for lower electronic states, 5 runs (141 to 147 atoms): 96 to 1,170 s each on 16 vCPUs (AMD EPYC, Intel Xeon).", "a search for a fragment's poses with the learned potential PET-MAD (105 atoms): 168 s on 16 vCPUs (Intel Xeon).", "a search for a fragment's poses among spectators with the learned potential PET-MAD (147 atoms): 629 s on 16 vCPUs (AMD EPYC).", "r²SCAN+rVV10 single point on a slab in our DFT code, with a search for lower electronic states, 2 runs (141 to 147 atoms): 347 to 516 s each on 16 vCPUs (AMD EPYC, Intel Xeon).", "optB88-vdW single point on a slab in our DFT code, with a search for lower electronic states, 2 runs (141 to 147 atoms): 107 to 267 s each on 16 vCPUs (AMD EPYC).", "RPBE single point on a slab in our DFT code, with a search for lower electronic states, 2 runs (141 to 147 atoms): 62 to 74 s each on 16 vCPUs (AMD EPYC).", "rev-vdW-DF2 force constants of an adsorbate by finite differences in our DFT code (147 atoms): 1,417 s on 16 vCPUs (AMD EPYC)."]}